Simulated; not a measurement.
{"formula": "C10H5IO3", "space_group": "P-1", "property": "electric field gradients and quadrupole couplings", "method": {"name": "r²SCAN+rVV10", "program": "dft", "known_error": "In our tests on 74 crystals, 83 quadrupole couplings of various elements lay typically 10% from the measured ones, and within 25% four times in five, though small ones can be far off."}, "notes": ["The gradients are for atoms at rest. Vzz is the tensor's principal value of largest size. A coupling is the size of eQVzz/h, for the isotope's tabulated quadrupole moment Q (Stone, IAEA, INDC(NDS)-0833, 2021). A site's number counts its element's sites in the structure's order.", "Spin–orbit coupling is left out, which can move the gradients at and beside I. In our tests it moved some heavy elements' by next to nothing, and Bi's in Bi₂Se₃ by over half.", "Our tests had no ²H. Where water or a CH₃, NH₃ or NH₄ group turns, a measured coupling is an average, and can be far smaller.", "The remaining notes are on the crystal's structure and ground state.", "In a crystal of molecules, the gap in r²SCAN+rVV10 was typically 35 to 45% narrower than by G₀W₀ in our tests."], "values": {"sites": {"C1": {"Vzz_1e21_V_per_m2": 5.14, "asymmetry": 0.32}, "C2": {"Vzz_1e21_V_per_m2": 3.25, "asymmetry": 0.26}, "C3": {"Vzz_1e21_V_per_m2": 1.35, "asymmetry": 0.05}, "C4": {"Vzz_1e21_V_per_m2": 2.12, "asymmetry": 0.17}, "C5": {"Vzz_1e21_V_per_m2": -3.78, "asymmetry": 0.55}, "C6": {"Vzz_1e21_V_per_m2": 4.05, "asymmetry": 0.15}, "C7": {"Vzz_1e21_V_per_m2": -2.83, "asymmetry": 0.07}, "C8": {"Vzz_1e21_V_per_m2": 2.66, "asymmetry": 0.24}, "C9": {"Vzz_1e21_V_per_m2": 2.95, "asymmetry": 0.31}, "C10": {"Vzz_1e21_V_per_m2": -4.73, "asymmetry": 0.3}, "H1": {"Vzz_1e21_V_per_m2": 2.77, "asymmetry": 0.07, "isotope": "2H", "quadrupole_coupling_size_MHz": 0.191, "highest_NQR_line_MHz": 0.147}, "H2": {"Vzz_1e21_V_per_m2": 2.47, "asymmetry": 0.02, "isotope": "2H", "quadrupole_coupling_size_MHz": 0.171, "highest_NQR_line_MHz": 0.129}, "H3": {"Vzz_1e21_V_per_m2": 2.88, "asymmetry": 0.06, "isotope": "2H", "quadrupole_coupling_size_MHz": 0.199, "highest_NQR_line_MHz": 0.152}, "H4": {"Vzz_1e21_V_per_m2": 2.73, "asymmetry": 0.06, "isotope": "2H", "quadrupole_coupling_size_MHz": 0.189, "highest_NQR_line_MHz": 0.144}, "H5": {"Vzz_1e21_V_per_m2": 2.79, "asymmetry": 0.06, "isotope": "2H", "quadrupole_coupling_size_MHz": 0.193, "highest_NQR_line_MHz": 0.147}, "O1": {"Vzz_1e21_V_per_m2": -18.1, "asymmetry": 0.31, "isotope": "17O", "quadrupole_coupling_size_MHz": 11.2, "highest_NQR_line_MHz": 3.31}, "O2": {"Vzz_1e21_V_per_m2": 14.5, "asymmetry": 0.04, "isotope": "17O", "quadrupole_coupling_size_MHz": 9.0, "highest_NQR_line_MHz": 2.7}, "O3": {"Vzz_1e21_V_per_m2": -16.8, "asymmetry": 0.03, "isotope": "17O", "quadrupole_coupling_size_MHz": 10.4, "highest_NQR_line_MHz": 3.11}, "I": {"Vzz_1e21_V_per_m2": 113, "asymmetry": 0.09, "Vzz_axis": "towards a neighbouring C", "isotope": "127I", "quadrupole_coupling_size_MHz": 1878, "highest_NQR_line_MHz": 562}}}, "structure": {"cell": {"a": 6.511, "b": 6.634, "c": 10.384, "alpha": 78.75, "beta": 86.43, "gamma": 76.54}, "sites": [["C", "2i", 0.0146, 0.3273, 0.1628], ["C", "2i", 0.0359, 0.1705, 0.7979], ["C", "2i", 0.0436, 0.2854, 0.3054], ["C", "2i", 0.0818, 0.739, 0.4655], ["C", "2i", 0.1302, 0.1996, 0.5702], ["C", "2i", 0.1382, 0.6947, 0.6051], ["C", "2i", 0.1775, 0.7669, 0.2361], ["C", "2i", 0.1901, 0.1527, 0.7006], ["C", "2i", 0.2371, 0.7222, 0.3661], ["C", "2i", 0.2435, 0.2298, 0.3522], ["H", "2i", 0.0819, 0.1399, 0.8997], ["H", "2i", 0.1505, 0.6127, 0.869], ["H", "2i", 0.3558, 0.1066, 0.7249], ["H", "2i", 0.3833, 0.2208, 0.2892], ["H", "2i", 0.401, 0.6689, 0.3947], ["O", "2i", 0.1596, 0.2989, 0.0833], ["O", "2i", 0.291, 0.1854, 0.4784], ["O", "2i", 0.3227, 0.647, 0.6408], ["I", "2i", 0.4069, 0.7392, 0.0869]], "relaxed_in": "r²SCAN+rVV10", "starting_structure": "a measured one from the Crystallography Open Database"}, "ground_state": {"method": "r²SCAN+rVV10", "program": "dft", "energy_above_hull_meV_per_atom": 308, "magnetic_order": "none"}, "notes_on_the_results": {"notes": ["By Löwdin's projections, I's p orbital along the axis of Vzz holds 1.06 electrons, and the two across it 1.93 each on average. These counts move charge from anions to cations, so they compare only between sites with like neighbours, and to about 0.03 electron. In our tests such counts followed large changes of a gradient, but not always those of about 10%."]}, "run_times": {"this_property": ["r²SCAN+rVV10 single point with electric field gradients (38 atoms, 108 k-points): 14 s on 16 vCPUs (AMD EPYC).", "r²SCAN+rVV10 single point (38 atoms, 108 k-points): 23 s on 16 vCPUs (AMD EPYC).", "Together these used 9.9 vCPU-minutes."]}}